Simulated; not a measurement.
{"formula": "NaBi2Cl7", "space_group": "P-1", "property": "electric field gradients and quadrupole couplings", "method": {"name": "r²SCAN+rVV10", "program": "dft", "known_error": "In our tests on 74 crystals, 83 quadrupole couplings of various elements lay typically 10% from the measured ones, and within 25% four times in five, though small ones can be far off."}, "notes": ["The gradients are for atoms at rest. Vzz is the tensor's principal value of largest size. A coupling is the size of eQVzz/h, for the isotope's tabulated quadrupole moment Q (Stone, IAEA, INDC(NDS)-0833, 2021, and for Bi arXiv:2503.19488). A site's number counts its element's sites in the structure's order. The gradients are calculated with harder PAW data than usual, which can change the gradients at elements other than Bi by about a tenth.", "Spin–orbit coupling is left out, which can move the gradients at and beside Bi. In our tests it moved some heavy elements' by next to nothing, and Bi's in Bi₂Se₃ by over half.", "The remaining notes are on the crystal's structure and ground state.", "Without spin–orbit coupling, the gap in r²SCAN+rVV10 of a compound of Pb, Bi or Po can be far wider than the real one, as it is in PbTe and Bi₂Te₃.", "With spin–orbit coupling a gap in r²SCAN+rVV10 is usually too narrow, so it needn't be nearer the real one than the gap without."], "caution": "Some of these results are doubtful; see the notes after them.", "values": {"sites": {"Na": {"Vzz_1e21_V_per_m2": 0.29, "asymmetry": 0.88, "isotope": "23Na", "quadrupole_coupling_size_MHz": 0.718, "highest_NQR_line_MHz": 0.403}, "Bi1": {"Vzz_1e21_V_per_m2": -17.5, "asymmetry": 0.11, "Vzz_axis": "at 20° to its shortest bond (to Cl)", "isotope": "209Bi", "quadrupole_coupling_size_MHz": 179, "highest_NQR_line_MHz": 29.8}, "Bi2": {"Vzz_1e21_V_per_m2": -10.1, "asymmetry": 0.33, "Vzz_axis": "at 20° to its shortest bond (to Cl)", "isotope": "209Bi", "quadrupole_coupling_size_MHz": 103, "highest_NQR_line_MHz": 17.1}, "Cl1": {"Vzz_1e21_V_per_m2": 13.0, "asymmetry": 0.64, "isotope": "35Cl", "quadrupole_coupling_size_MHz": 25.6, "highest_NQR_line_MHz": 13.7}, "Cl2": {"Vzz_1e21_V_per_m2": 10.8, "asymmetry": 0.51, "isotope": "35Cl", "quadrupole_coupling_size_MHz": 21.4, "highest_NQR_line_MHz": 11.2}, "Cl3": {"Vzz_1e21_V_per_m2": -8.95, "asymmetry": 0.61, "isotope": "35Cl", "quadrupole_coupling_size_MHz": 17.7, "highest_NQR_line_MHz": 9.37}, "Cl4": {"Vzz_1e21_V_per_m2": -10.6, "asymmetry": 0.65, "isotope": "35Cl", "quadrupole_coupling_size_MHz": 20.9, "highest_NQR_line_MHz": 11.1}, "Cl5": {"Vzz_1e21_V_per_m2": 13.3, "asymmetry": 0.19, "isotope": "35Cl", "quadrupole_coupling_size_MHz": 26.2, "highest_NQR_line_MHz": 13.2}, "Cl6": {"Vzz_1e21_V_per_m2": -8.77, "asymmetry": 0.61, "isotope": "35Cl", "quadrupole_coupling_size_MHz": 17.3, "highest_NQR_line_MHz": 9.17}, "Cl7": {"Vzz_1e21_V_per_m2": 6.5, "asymmetry": 0.51, "isotope": "35Cl", "quadrupole_coupling_size_MHz": 12.8, "highest_NQR_line_MHz": 6.7}}}, "structure": {"cell": {"a": 6.864, "b": 8.478, "c": 10.557, "alpha": 75.06, "beta": 72.52, "gamma": 73.3}, "sites": [["Na", "2i", 0.0751, 0.1409, 0.1037], ["Bi", "2i", 0.3181, 0.6261, 0.1624], ["Bi", "2i", 0.4178, 0.2489, 0.5388], ["Cl", "2i", 0.0899, 0.2585, 0.7971], ["Cl", "2i", 0.1627, 0.3496, 0.3789], ["Cl", "2i", 0.2607, 0.4395, 0.0064], ["Cl", "2i", 0.28, 0.9517, 0.6131], ["Cl", "2i", 0.2999, 0.8706, 0.9571], ["Cl", "2i", 0.2991, 0.8783, 0.287], ["Cl", "2i", 0.3632, 0.5435, 0.6534]], "relaxed_in": "r²SCAN+rVV10", "starting_structure": "a calculated one from the Open Quantum Materials Database"}, "ground_state": {"method": "r²SCAN+rVV10", "program": "dft", "energy_above_hull_meV_per_atom": 26, "magnetic_order": "none"}, "notes_on_the_results": {"notes": ["By Löwdin's projections, Bi1's p orbital along the axis of Vzz holds 0.64 electrons, and the two across it 0.60 each on average; Bi2's p orbital along the axis of Vzz holds 0.62 electrons, and the two across it 0.60 each on average. These counts move charge from anions to cations, so they compare only between sites with like neighbours, and to about 0.03 electron. In our tests an imbalance of under 0.2 electron followed the gradient poorly.", "Where the asymmetry is near 1, Vzz's sign and axis say little."]}, "run_times": {"this_property": ["r²SCAN+rVV10 single point with electric field gradients (20 atoms, 72 k-points, 800 eV cutoff): 66 s on 16 vCPUs (Intel Xeon).", "r²SCAN+rVV10 single point (20 atoms, 72 k-points): 32 s on 16 vCPUs (Intel Xeon).", "Together these used 26 vCPU-minutes."]}}